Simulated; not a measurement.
{"formula": "K2YbNb6Cl18", "space_group": "R-3", "property": "relaxed structure and formation energy", "method": {"name": "r²SCAN", "program": "dft", "known_error": "On oxides and halides in our tests, it missed measured formation enthalpies by 0.07 eV per atom and volumes by 1% on average. Its competing phases and elements may have used any of our builds. Put on one zero, their energies agreed within 0.13 meV per atom in nine of ten, but about one magnetic run in fifty ended in another state."}, "notes": ["The hull is built from a list of measured and predicted phases of these elements, in the same method. Most of those were relaxed by a learned potential and then loosely by DFT, which in a few left the potential's cell as it was.", "In our tests the cohesive energies of 22 transition metals missed by 0.4 eV per atom on average, and a compound carries its elements' errors in proportion.", "The states at the Fermi level are averaged over about 0.1 eV.", "A label such as Cl1 counts that element's sites, in the structure's order.", "The formation energy is relative to bcc K, fcc Yb, bcc Nb and Cl₂ molecules.", "Our list of phases has no other structure of this formula, so none was compared.", "r²SCAN binds trivalent Yb too weakly, by about 0.6 eV for each Yb atom beyond its usual error, and divalent YbCl₂ by 0.4, in our tests against measurement.", "r²SCAN can give a metal moments that are too large, or that the real one lacks, and can choose the wrong order."], "caution": "Some of these results are doubtful; see the notes after them.", "structure": {"cell": {"a": 9.318, "c": 25.743}, "sites": [["K", "6c", 0, 0, 0.2773], ["Yb", "3a", 0, 0, 0], ["Nb", "18f", 0.038, 0.1969, 0.5463], ["Cl", "18f", 0.0343, 0.2554, 0.9396], ["Cl", "18f", 0.0446, 0.2317, 0.39], ["Cl", "18f", 0.0582, 0.247, 0.1671]], "relaxed_in": "r²SCAN", "before_relaxation": {"source": "a guess, made by putting other elements into another crystal's structure, and relaxing or resizing it with learned potentials", "space_group": "R-3", "cell": {"a": 9.385, "c": 26.034}, "sites": [["K", "6c", 0, 0, 0.2798], ["Yb", "3a", 0, 0, 0], ["Nb", "18f", 0.0424, 0.1964, 0.5454], ["Cl", "18f", 0.0268, 0.2452, 0.94], ["Cl", "18f", 0.0502, 0.2329, 0.3908], ["Cl", "18f", 0.0528, 0.2498, 0.1676]]}}, "values": {"formation_energy_eV_per_atom": -1.806, "energy_above_hull_meV_per_atom": 0, "cohesive_energy_eV_per_atom": 4.24, "band_gap_eV": 0.0, "states_at_fermi_level_per_eV_per_atom": 0.41, "unenhanced_sommerfeld_coefficient_mJ_per_K2_per_mol_of_atoms": 0.97, "density_g_per_cm3": 3.72, "volume_Å3_per_atom": 23.9, "magnetic_order": "ferrimagnetic", "kind_of_order_is_decided_in_this_method": false, "net_moment_μB_per_formula_unit": 0.0, "dimensions_of_bonding": 3, "is_polar": false, "nearest_neighbours_Å": {"Nb–Cl": 2.46, "Yb–Cl": 2.72, "K–Cl": 3.43}, "neighbours": {"K": "12 Cl (3 at 3.43, 6 at 3.52 and 3 at 3.57 Å) [KCl₁₂ anticuboctahedron]", "Yb": "6 Cl at 2.72 Å [YbCl₆ octahedron]", "Nb": "5 Cl (2 at 2.46, 2 at 2.47 and 1 at 2.65 Å) and 4 Nb at 2.92 Å", "Cl1": "1 Nb at 2.65 Å, 1 Yb at 2.72 Å and 1 K at 3.43 Å", "Cl2": "2 Nb at 2.47 Å (72° apart) and 2 K at 3.52 and 3.57 Å", "Cl3": "2 Nb at 2.46 Å (73° apart) and 1 K at 3.52 Å"}, "lowest_mixture_of_other_formulas": [{"formula": "Nb3Cl7", "space_group": "Cmce", "share_of_atoms": 0.436, "formation_energy_eV_per_atom": -1.545, "structure_is_from": "the Materials Project"}, {"formula": "K2Nb3Cl9", "space_group": "C2/m", "share_of_atoms": 0.389, "formation_energy_eV_per_atom": -1.779, "structure_is_from": "the Materials Project"}, {"formula": "KYb2Cl6", "space_group": "P-31m", "share_of_atoms": 0.167, "formation_energy_eV_per_atom": -2.57, "structure_is_by_analogy": true}, {"formula": "Nb", "share_of_atoms": 0.008}], "energy_above_that_mixture_meV_per_atom": -12}, "notes_on_the_results": {"notes": ["DFT reaches this structure both by itself and after a learned potential has taken the relaxation's first steps. No distortion of lower symmetry was looked for, except any that an order of spins or orbitals brings, so the crystal may be unstable against one.", "Through its 6 Cl, Yb shares corners with 6 Nb. Through its 5 Cl, Nb shares corners with 1 Yb and 4 Nb (Nb–Cl–Nb 72 to 73°). That count leaves out K.", "The relaxed crystal is itself among the listed phases, one built by analogy with a form of K₂SrNb₆Cl₁₈.", "The magnetic order is undecided, since the lowest states are too close to rank with confidence.", "Any gap is under 0.05 eV. Its Fermi level lies less than 0.1 eV above a gap of about 0.3 eV, with 1 electron between them for every 27 atoms. r²SCAN puts ytterbium's filled 4f states too high, which often closes a gap, and then makes its magnetic order unreliable. In that functional the crystal's electrons nearly fill whole bands, so the real one may well be a semiconductor.", "Its bands and formation energy have no values with spin–orbit coupling, since the further runs for that didn't find the crystal's magnetic state again. Those runs have no gap, with the coupling or without it.", "Its moment on Yb probably comes from its 4f states lying too high, since divalent Yb has none."]}, "run_times": {"relaxation_and_ground_state": ["The learned potential PET-MAD, first guess at the structure, which DFT may not use (27 atoms): 15 s on 4 vCPUs (AMD EPYC).", "r²SCAN single point (27 atoms, 16 k-points, spin-polarised): 66 s on 4 vCPUs (Intel Xeon).", "r²SCAN single point, 25 runs: from 8 s (27 atoms, 4×4×4 k-mesh, light settings) to 3.7 min (54 atoms, 100 k-points, spin-polarised) on 16 vCPUs, summing to 33 min.", "r²SCAN relaxation, 5 runs (spin-polarised): from 37 s (27 atoms, 25 k-points, 5 steps) to 6.3 min (54 atoms, 100 k-points, 4 steps) on 16 vCPUs (Intel Xeon), summing to 17 min.", "r²SCAN single point (27 atoms, 16 k-points, spin-polarised): 13 min on 4 vCPUs (Intel Xeon).", "r²SCAN single point (54 atoms, 32 k-points, spin-polarised, light settings): 22 min on 16 vCPUs (Intel Xeon).", "r²SCAN single point with band energies, 2 runs (27 atoms, 200 k-points, spin-polarised): 2.9 min (bands at 76 k-points) and 6.7 min (bands at 230 k-points) on 16 vCPUs (Intel Xeon).", "r²SCAN single point with density of states (27 atoms, 48 k-points, 384-point k-mesh for the density of states, spin-polarised): 40 min on 16 vCPUs (Intel Xeon).", "r²SCAN+SOC single point with density of states (27 atoms, 48 k-points, 384-point k-mesh for the density of states): 10 min on 16 vCPUs (Intel Xeon).", "Together these used 36 vCPU-hours."]}}